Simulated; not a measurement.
{"formula": "Bi2TiO5", "space_group": "Pnma", "property": "electric field gradients and quadrupole couplings", "method": {"name": "r²SCAN", "program": "dft", "known_error": "In our tests on 74 crystals, 83 quadrupole couplings of various elements lay typically 10% from the measured ones, and within 25% four times in five, though small ones can be far off."}, "notes": ["The gradients are for atoms at rest. Vzz is the tensor's principal value of largest size. A coupling is the size of eQVzz/h, for the isotope's tabulated quadrupole moment Q (Stone, IAEA, INDC(NDS)-0833, 2021, and for Bi arXiv:2503.19488). A site's number counts its element's sites in the structure's order. The gradients are calculated with harder PAW data than usual, which can change the gradients at elements other than Bi by about a tenth.", "Spin–orbit coupling is left out, which can move the gradients at and beside Bi. In our tests it moved some heavy elements' by next to nothing, and Bi's in Bi₂Se₃ by over half.", "The remaining notes are on the crystal's structure and ground state.", "With spin–orbit coupling a gap in r²SCAN is usually too narrow, so it needn't be nearer the real one than the gap without."], "caution": "The crystal's structure or ground state is in some doubt; see the notes after the results.", "values": {"sites": {"Bi1": {"Vzz_1e21_V_per_m2": -40.1, "asymmetry": 0.68, "Vzz_axis": "at 12° to its shortest bond (to O)", "isotope": "209Bi", "quadrupole_coupling_size_MHz": 409, "highest_NQR_line_MHz": 65.5}, "Bi2": {"Vzz_1e21_V_per_m2": -16.1, "asymmetry": 0.53, "Vzz_axis": "at 29° to its shortest bond (to O)", "isotope": "209Bi", "quadrupole_coupling_size_MHz": 164, "highest_NQR_line_MHz": 26.7}, "Ti": {"Vzz_1e21_V_per_m2": -3.55, "asymmetry": 0.55, "isotope": "49Ti", "quadrupole_coupling_size_MHz": 21.2, "highest_NQR_line_MHz": 4.41}, "O1": {"Vzz_1e21_V_per_m2": 5.45, "asymmetry": 0.42, "isotope": "17O", "quadrupole_coupling_size_MHz": 3.37, "highest_NQR_line_MHz": 0.98}, "O2": {"Vzz_1e21_V_per_m2": 1.8, "asymmetry": 0.44, "isotope": "17O", "quadrupole_coupling_size_MHz": 1.11, "highest_NQR_line_MHz": 0.323}, "O3": {"Vzz_1e21_V_per_m2": -1.54, "asymmetry": 0.2, "isotope": "17O", "quadrupole_coupling_size_MHz": 0.951, "highest_NQR_line_MHz": 0.283}, "O4": {"Vzz_1e21_V_per_m2": -1.85, "asymmetry": 0.09, "isotope": "17O", "quadrupole_coupling_size_MHz": 1.15, "highest_NQR_line_MHz": 0.344}, "O5": {"Vzz_1e21_V_per_m2": -1.59, "asymmetry": 0.79, "isotope": "17O", "quadrupole_coupling_size_MHz": 0.986, "highest_NQR_line_MHz": 0.27}}}, "structure": {"cell": {"a": 11.313, "b": 3.913, "c": 11.049}, "sites": [["Bi", "4c", 0.0807, 0.25, 0.2168], ["Bi", "4c", 0.1386, 0.25, 0.552], ["Ti", "4c", 0.2101, 0.25, 0.8639], ["O", "4c", 0.0107, 0.25, 0.3976], ["O", "4c", 0.0609, 0.25, 0.8159], ["O", "4c", 0.2546, 0.25, 0.0293], ["O", "4c", 0.2525, 0.25, 0.3725], ["O", "4c", 0.3134, 0.25, 0.7308]], "relaxed_in": "r²SCAN", "starting_structure": "a calculated one from the Alexandria database"}, "ground_state": {"method": "r²SCAN", "program": "dft", "energy_above_hull_meV_per_atom": 37, "magnetic_order": "none"}, "notes_on_the_results": {"notes": ["By Löwdin's projections, Bi1's p orbital along the axis of Vzz holds 0.58 electrons, and the two across it 0.50 each on average; Bi2's p orbital along the axis of Vzz holds 0.56 electrons, and the two across it 0.52 each on average. These counts move charge from anions to cations, so they compare only between sites with like neighbours, and to about 0.03 electron. In our tests an imbalance of under 0.2 electron followed the gradient poorly.", "The remaining notes are on the crystal's structure and ground state.", "Another structure of this formula, one from the Materials Project in space group Cmc2_1, lies 23 meV per atom below the crystal.", "The ground state's band edges weren't searched for again with spin–orbit coupling, so its gap with that may be too wide.", "Without spin–orbit coupling, a wide gap in r²SCAN of an oxide of Bi is typically within about 10% of the measured edge of absorption."]}, "run_times": {"this_property": ["r²SCAN single point with electric field gradients (32 atoms, 90 k-points, 800 eV cutoff): 33 s on 16 vCPUs (AMD EPYC).", "r²SCAN single point (32 atoms, 90 k-points): 22 s on 16 vCPUs (AMD EPYC).", "Together these used 15 vCPU-minutes."]}}